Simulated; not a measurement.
{"formula": "Ru2Ge3", "space_group": "P-4c2", "property": "lattice thermal conductivity", "of": {"temperature_K": 300}, "method": {"name": "harmonic phonons by finite displacements in r²SCAN", "program": "Our DFT code for the forces and phonopy 4.13 for the interpolation, with our own scripts for the force constants and sums", "known_error": "In our tests of r²SCAN, 11 of 136 crystals with a measured structure had an imaginary mode, and in 7 crystals whose lowest mode was at 20i to 73i cm⁻¹, VASP's lay within 9 cm⁻¹ of it."}, "notes": ["The remaining notes are on the crystal's structure and ground state.", "A real form can lie above another if it is made at high pressure or temperature. DFT can also misrank two forms, as r²SCAN puts rutile above anatase, and hcp Co above bcc.", "In an intermetallic compound, boride, carbide or silicide of a transition metal, the gap in r²SCAN can be too wide as well as too narrow."], "caution": "Some of these results are doubtful; see the notes after them.", "structure": {"cell": {"a": 5.736, "c": 9.278}, "sites": [["Ru", "2a", 0, 0, 0.25], ["Ru", "2d", 0.5, 0.5, 0], ["Ru", "4i", 0, 0.5, 0.1233], ["Ge", "4e", 0.3265, 0.3265, 0.25], ["Ge", "8j", 0.1517, 0.2823, 0.9143]], "relaxed_in": "r²SCAN", "starting_structure": "a calculated one from the Materials Project"}, "values": {"conductivity_W_per_m_K": null}, "ground_state": {"method": "r²SCAN", "program": "our DFT code", "energy_above_hull_meV_per_atom": 6, "magnetic_order": "none"}, "notes_on_the_results": {"notes": ["No conductivity was calculated, since the Boltzmann equation needs every phonon to be real.", "There are imaginary modes at 1 of the 6 wavevectors that were calculated. The lowest calculated mode is 17i cm⁻¹ at Γ. It has 78% of its kinetic energy on Ge and 22% on Ru. Ge moves furthest. So the crystal would probably distort at 0 K, unless zero-point motion prevents it. Heat can make such a structure stable, which harmonic phonons can't show.", "The remaining notes are on the crystal's structure and ground state.", "The crystal lies 6 meV per atom above another structure of this formula, one from the Materials Project in space group Pbcn."]}, "run_times": {"this_property": ["Our DFT code, r²SCAN single point (20 atoms, 256 k-points): 71 s on 4 vCPUs (AMD EPYC).", "Our DFT code, r²SCAN single point, 74 runs: from 59 s (20 atoms, 256 k-points) to 9.2 min (40 atoms, 128 k-points) on 16 vCPUs, summing to 3.2 h.", "Our DFT code, r²SCAN DFPT permittivity and Born charges with their ground state (20 atoms, 128 k-points, further k-points of its own for the field's response): 6.4 min on 16 vCPUs (Intel Xeon).", "phonopy, phonon spectrum and thermal properties from given force constants (20 atoms): 7 s on 4 vCPUs (Intel Xeon).", "phonopy, phonon density of states from given force constants (20 atoms): 2 s on 4 vCPUs (Intel Xeon).", "Together these used 53 vCPU-hours."]}}